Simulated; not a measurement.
{"formula": "TeO3", "space_group": "Pna2_1", "property": "band gap", "method": {"name": "HSE06, without phonons or spin–orbit coupling, but for the values that name the coupling", "program": "dft", "known_error": "In our tests on 150 semiconductors to which it gave 1 to 4 eV, HSE06 missed the measured gap by 0.3 eV on average, and was up to about 1 eV too narrow in ionic ones."}, "notes": ["HSE06's band edges were sought on its k-mesh, at points where the ground state's bands lie at or near their edges, and where its own levels pointed to a narrower gap. So a place that symmetry doesn't fix is usually taken from those bands, and is only rough.", "The change that spin–orbit coupling makes to the gap is from HSE06 made self-consistent with it.", "Coordinates of k are in the reciprocal axes of the conventional cell."], "structure": {"cell": {"a": 9.569, "b": 7.975, "c": 5.051}, "sites": [["Te", "4a", 0.0898, 0.12, 0], ["Te", "4a", 0.1257, 0.5285, 0.2889], ["O", "4a", -0.0014, 0.0701, 0.3284], ["O", "4a", 0.0287, 0.5754, 0.9636], ["O", "4a", 0.065, 0.7506, 0.391], ["O", "4a", 0.1799, 0.3132, 0.1577], ["O", "4a", 0.2064, 0.1415, 0.6767], ["O", "4a", 0.2447, 0.4949, 0.5996]], "relaxed_in": "r²SCAN", "starting_structure": "a calculated one from the Materials Project"}, "values": {"band_gap_eV": 2.69, "gap_type": "indirect", "valence_top_at": "near k = (0.44, 0.25, 0.36)", "conduction_bottom_at": "Γ", "least_direct_gap_eV": 2.79, "least_direct_gap_at": "Γ", "band_gap_with_spin_orbit_eV": 2.7, "least_direct_gap_with_spin_orbit_eV": 2.8}, "measured": ["Measured on TeO3 (VF3-type rhombohedral (phase I, beta-TeO3), R-3c): band gap 3.25 eV (powder).", "Measured on TeO3 (R-3c): optical gap 3.1 eV (at an unstated temperature, by diffuse reflectance)."], "ground_state": {"method": "r²SCAN", "program": "dft", "energy_above_hull_meV_per_atom": 61, "band_gap_eV": 1.66, "band_gap_with_spin_orbit_eV": 1.66, "magnetic_order": "none"}, "notes_on_the_results": {"notes": ["The remaining notes are on the crystal's structure and ground state.", "The crystal lies 61 meV per atom above another structure of this formula, a measured one (COD 7035629) in space group R-3c."]}, "run_times": {"this_property": ["HSE06 single point with band energies, 2 runs (32 atoms): 31 s (18 k-points, bands at 1 k-point) and 75 s (45 k-points, bands at 8 k-points) on 16 vCPUs (AMD EPYC).", "HSE06+SOC single point with band energies (32 atoms, 18 k-points, bands at 1 k-point): 3.0 min on 32 vCPUs (AMD EPYC).", "Together these used 2.1 vCPU-hours."]}}